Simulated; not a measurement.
{"formula": "Rb4Pr3BiS8", "space_group": "R-3m", "property": "effective masses", "method": {"name": "r²SCAN+rVV10 without spin–orbit coupling or phonons, as the bare bands' conductivity masses, averaged over each edge's carriers at 300 K", "program": "Our DFT code and BoltzTraP2 26.3.1", "known_error": "We have no test with 4f electrons in the core, and in our tests against HSE06 with spin–orbit coupling, r²SCAN's mean masses were 8% off for the electrons of 12 semiconductors and 13% off for the holes of nine, which were mostly too light."}, "notes": ["A carrier's mass is the harmonic mean over directions.", "The distance to the next band is the least at one k-point, among the states within 0.1 eV of the edge.", "Spin–orbit coupling on its heavy atoms can change the masses markedly.", "Real 4f levels, which are left out, can lie within the gap, and then take the place of a band edge.", "The calculated cell is nearly 4 copies of a smaller one. That folds the bands, so the next band can be the same one, brought from another wavevector.", "The remaining notes are on the crystal's structure and ground state.", "Pr is calculated as trivalent, with its 4f electrons held in the core, so their moment and levels are left out. Its PAW file is pslibrary's, regenerated with an added f projector that was set by agreement with VASP.", "The gap in r²SCAN+rVV10 is usually too narrow, but the 4f levels that are left out, above all Pr's and Tb's, can really lie inside a wide gap, and make the real one narrower still.", "The ground state's values with spin–orbit coupling are our DFT code's without it, plus the changes that VASP finds in r²SCAN, since our DFT code can't add it with our PAW files that hold 4f electrons in the core."], "values": {"electron_mass_mₑ": 0.69, "electron_masses_by_direction_mₑ": {"in the ab plane": 0.65, "along c": 0.77}, "electron_density_of_states_mass_mₑ": 1.1, "effective_density_of_conduction_states_at_300_K_per_cm3": 2.9e+19, "distance_to_the_next_conduction_band_eV": 0.0, "hole_mass_mₑ": 1.7, "hole_masses_by_direction_mₑ": {"in the ab plane": 1.2, "along c": 12}, "hole_density_of_states_mass_mₑ": 6.9, "effective_density_of_valence_states_at_300_K_per_cm3": 4.5e+20, "distance_to_the_next_valence_band_eV": 0.22}, "structure": {"cell": {"a": 8.418, "c": 22.893}, "sites": [["Rb", "3a", 0, 0, 0], ["Rb", "9e", 0.5, 0, 0], ["Pr", "9d", 0.5, 0, 0.5], ["Bi", "3b", 0, 0, 0.5], ["S", "6c", 0, 0, 0.234], ["S", "18h", 0.1655, 0.8345, 0.5672]], "relaxed_in": "r²SCAN+rVV10", "starting_structure": "a calculated one from the Alexandria database"}, "ground_state": {"method": "r²SCAN+rVV10", "program": "our DFT code", "energy_above_hull_meV_per_atom": 0, "magnetic_order_without_4f_moments": "none"}, "notes_on_the_results": {"notes": ["Two bands meet at the conduction bottom, to within 5 meV."]}, "run_times": {"this_property": ["Our DFT code, r²SCAN+rVV10 single point with band energies, 5 runs (16 atoms, 25 k-points): from 11 s (bands at 19 k-points) to 32 s (bands at 320 k-points) on 16 vCPUs, summing to 1.8 min.", "Our DFT code, r²SCAN+rVV10 single point with band energies (16 atoms, 25 k-points, bands at 1 k-point): 17 s on 4 vCPUs (Intel Xeon).", "BoltzTraP2, band interpolation and Boltzmann transport (16 atoms, 7 bands, 380 irreducible k-points): 6 s on 4 vCPUs (AMD EPYC).", "Together these used 31 vCPU-minutes."]}}